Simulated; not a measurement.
{"formula": "TiCl3", "space_group": "C2/c", "property": "surface energy and band edges", "of": {"face": "(0 0 1)", "termination": "3 Cl, with 2 Ti at 1.38 Å beneath it as cut", "pattern": "2 of 2 that end so"}, "method": {"name": "r²SCAN+U+rVV10 (U = 1.4 eV on Ti) on a slab", "program": "dft", "known_error": "Magnets with a gap are untested, and on ten faces of other crystals ionisation energies were on average 0.8 eV too low in r²SCAN and 0.4 eV off in HSE06, and up to 1.7 and 1.1 too low. No slab in those tests had a U."}, "notes": ["The slab was started in the crystal's magnetic order, and no other was tried at the face.", "Layers, chains or molecules can stay where the learned potential left them, with forces under the limit, so the outer atoms' moves are unsure.", "The moments are sizes, for each element's outermost atoms, however deep those lie. Each is within a sphere whose radius is about 0.4 of its atom's shortest bond, so a change in that bond at the face changes the value by that alone.", "The cut breaks no bond between nearest neighbours.", "In the slab's middle, the orbitals that have a U started from the crystal's own filling. Near its faces they went on from a thinner slab's, which had started from that too. The free atoms were slightly shaken. The outer ions' other fillings weren't searched, and one may lie lower.", "The slab is bare and stoichiometric. A learned potential (PET-OMat) chose its cut and starting positions, from which r²SCAN+U+rVV10 relaxed it, with its middle held. A reconstruction may have been missed.", "The remaining notes are on the crystal's structure and ground state.", "In our tests on five chlorides and bromides, the gap in r²SCAN with a U was up to 1.5 eV too narrow.", "r²SCAN+U+rVV10 can choose the wrong magnetic order, or give one to a crystal that really has none.", "A U can give moments to a compound with one d electron that really has none, as it does the metal SrVO₃, and VO₂, whose ions really pair."], "caution": "The crystal's structure or ground state is in some doubt; see the notes after the results.", "values": {"surface_energy_J_per_m2": 0.1, "cleavage_energy_meV_per_A2": 12.8, "ionisation_energy_eV": 6.59, "electron_affinity_eV": 4.94, "gap_at_face_eV": 1.65, "tensile_surface_stress_averaged_over_directions_N_per_m": 0.0, "outer_atoms_move_out_from_slab_middle_A": {"Cl": 0.01}, "moment_within_spheres_of_topmost_atoms_μB": {"Ti": 0.82}, "their_moment_within_spheres_in_the_crystal_μB": {"Ti": 0.82}}, "structure": {"cell": {"a": 6.11, "b": 10.896, "c": 11.623, "beta": 90.52}, "sites": [["Ti", "4e", 0, 0.0054, 0.25], ["Ti", "4e", 0, 0.3287, 0.25], ["Cl", "8f", 0.1484, 0.1672, 0.1302], ["Cl", "8f", 0.1815, 0.156, 0.6311], ["Cl", "8f", 0.1811, 0.5099, 0.6313]], "relaxed_in": "r²SCAN+U+rVV10 (U = 1.4 eV on Ti)", "starting_structure": "a measured one from the Crystallography Open Database", "slab": {"atoms": 128, "thickness_A": 23.2, "surface_cell": {"a": 10.66, "b": 12.49, "gamma": 88.6}}}, "ground_state": {"method": "r²SCAN+U+rVV10", "program": "dft", "energy_above_hull_meV_per_atom": 0, "magnetic_order": "antiferromagnetic"}, "notes_on_the_results": {"notes": ["A calculation of the band edges in HSE06 failed.", "Another cut of this face gives 0.1 J/m².", "The remaining notes are on the crystal's structure and ground state.", "In its magnetic order, a distortion shifts atoms by up to 0.01 Å, which is averaged out in the structure that is given."]}, "run_times": {"this_property": ["The learned potential PET-OMat, first guess at the structure, which DFT may not use (64 atoms): 11 s on 4 vCPUs (AMD EPYC).", "The learned potential PET-OMat, screening and relaxations of candidate slabs, 6 runs: from 7 s (at most 96 atoms) to 7.9 min (at most 200 atoms, 9 faces) on 16 vCPUs, summing to 18 min.", "r²SCAN+U+rVV10 relaxation in a fixed cell, 7 runs (spin-polarised, 5 steps): from 2.9 min (64 atoms, 10 k-points) to 18 min (128 atoms, 4 k-points, cell with vacuum) on 16 vCPUs (Intel Xeon), summing to 57 min.", "r²SCAN+U+rVV10 relaxation in a fixed cell, 3 runs (192 atoms, 2 k-points, spin-polarised, cell with vacuum): from 37 min (14 steps) to 48 min (23 steps) on 32 vCPUs (Intel Xeon), summing to 2.1 h.", "r²SCAN+U+rVV10 single point, 11 runs (spin-polarised): from 38 s (64 atoms, 4 k-points, cell with vacuum) to 12 min (192 atoms, 4 k-points, cell with vacuum) on 16 vCPUs, summing to 32 min.", "r²SCAN+U+rVV10 single point with band energies, 3 runs (spin-polarised): from 59 s (64 atoms, 6 k-points, bands at 1 k-point) to 17 min (128 atoms, 4 k-points, bands at 14 k-points, cell with vacuum) on 16 vCPUs (Intel Xeon), summing to 27 min.", "HSE06 single point with band energies (64 atoms, 4 k-points, bands at 1 k-point, spin-polarised): 3.5 min on 32 vCPUs (AMD EPYC).", "HSE06 single point, with its SCF unconverged, 4 runs (64 atoms, 2 k-points, spin-polarised, cell with vacuum): 9.0 to 17 min each on 32 vCPUs (Intel Xeon), summing to 50 min.", "r²SCAN+U+rVV10 relaxation in a fixed cell, out of memory (192 atoms, 8 k-points, spin-polarised, cell with vacuum): 2.2 min on 32 vCPUs (Intel Xeon).", "Together these used 131 vCPU-hours.", "These runs were for 5 cuts of its faces together."]}}